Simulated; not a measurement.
{"formula": "GaSbO4", "space_group": "P2_1/c", "property": "lattice thermal conductivity", "of": {"temperature_K": 600}, "method": {"name": "the phonons' Boltzmann equation with three-phonon, four-phonon and isotope scattering, and wave-like tunnelling between branches, on forces from r²SCAN", "program": "The DFT code, phono3py 4.13 and FourPhonon 1.3, with our own scripts for the force constants", "known_error": "In our test of r²SCAN near 300 K on 44 crystals that are bonded in three dimensions, it lay typically 13% above single crystals' measured values and 50% above polycrystals', and one in ten was off by a factor of 2."}, "notes": ["The crystal is taken as perfectly ordered, and any mixing of its elements on one kind of site, as in a solid solution, would usually lower the conductivity, and greatly if their masses differ widely.", "The conductivity is a mean over directions, for the perfect lattice as it is at 0 K, whether or not that survives to this temperature.", "The force constants were fitted to the forces in 118 randomly displaced supercells, with Born charges found by perturbation theory with r²SCAN.", "The strongest bonds set the cubic forces' share, which says little of a loosely held atom.", "The carriers' medians are weighted by the heat that each mode carries, and that of the free path needn't be the product of the other two. These medians follow whichever modes still carry the heat, so more scattering can raise them.", "Branches are counted from the lowest at each wavevector.", "The phonons' mesh has 729 wavevectors, and a listed mode's share of the heat is that of all its equivalent wavevectors together. The modes nearest Γ also stand for the longer waves that the mesh misses, so their shares, and those of the lowest frequencies, depend on the mesh.", "Tunnelling between branches is in the conductivity, and is left out of the shares of the heat and of the medians.", "An element's sites are numbered in the order in which the structure lists them.", "Wavevectors q are in the reciprocal axes of the conventional cell.", "The values leave out spin–orbit coupling.", "The remaining notes are on the crystal's structure and ground state.", "The gap in r²SCAN is typically 20 to 30% too narrow, by our tests."], "structure": {"cell": {"a": 5.514, "b": 4.626, "c": 5.552, "beta": 113.59}, "sites": [["Ga", "2a", 0, 0, 0], ["Sb", "2d", 0.5, 0, 0.5], ["O", "4e", 0.1561, 0.193, 0.3457], ["O", "4e", 0.3465, 0.6982, 0.6528]], "relaxed_in": "r²SCAN", "starting_structure": "a calculated one from the Alexandria database"}, "values": {"conductivity_W_per_m_K": 9.1, "conductivity_by_axis_W_per_m_K": {"a": 8.6, "b": 7.6, "c": 9.6}, "principal_conductivities_W_per_m_K": [7.6, 7.9, 12], "isotopically_pure_conductivity_W_per_m_K": 9.1, "conductivity_in_100_nm_grains_W_per_m_K": 6.9, "conductivity_by_axis_within_one_100_nm_grain_W_per_m_K": {"a": 6.5, "b": 5.8, "c": 7.3}, "frequency_below_which_heat_is_carried_in_100_nm_grains_cm-1": {"50%": 120, "90%": 310}, "percent_of_heat_by_the_lowest_three_branches_in_100_nm_grains": 59, "lattice_thermal_diffusivity_mm2_per_s": 2.6, "isochoric_heat_capacity_MJ_per_m3_K": 3.48, "heat_carriers": {"median_free_path_nm": 18, "median_speed_km_per_s": 3.7, "median_lifetime_ps": 4.5, "percent_of_heat_capacity_that_carries_half_the_heat": 1.4}, "frequency_below_which_heat_is_carried_cm-1": {"50%": 102, "90%": 271}, "percent_of_heat_by_frequency_cm-1": {"0 to 50": 15, "50 to 100": 34, "100 to 150": 22, "150 to 200": 11, "200 to 250": 8, "250 to 300": 3, "300 to 350": 3, "350 to 400": 1, "over 400": 4}, "percent_of_heat_by_branch": {"1": 29, "2": 18, "3": 21, "4": 2, "5": 4, "6": 3, "7 to 36": 23}, "modes_that_carry_the_most_heat": [{"branch": 3, "at": "q = (1/9, 0, 0)", "equivalent_wavevectors": 2, "frequency_cm-1": 59, "speed_km_per_s": 8.1, "lifetime_ps": 28, "percent_of_heat": 3.2}, {"branch": 3, "at": "q = (0, 0, 1/9)", "equivalent_wavevectors": 2, "frequency_cm-1": 58, "speed_km_per_s": 8.0, "lifetime_ps": 28, "percent_of_heat": 3.1}, {"branch": 1, "at": "q = (0, 1/9, 0)", "equivalent_wavevectors": 2, "frequency_cm-1": 33, "speed_km_per_s": 4.0, "lifetime_ps": 49, "percent_of_heat": 1.7}, {"branch": 1, "at": "q = (1/9, 1/9, −1/9)", "equivalent_wavevectors": 4, "frequency_cm-1": 31, "speed_km_per_s": 2.8, "lifetime_ps": 68, "percent_of_heat": 1.6}, {"branch": 1, "at": "q = (1/9, 1/9, 0)", "equivalent_wavevectors": 4, "frequency_cm-1": 39, "speed_km_per_s": 3.9, "lifetime_ps": 31, "percent_of_heat": 1.6}, {"branch": 3, "at": "q = (0, 1/9, 1/9)", "equivalent_wavevectors": 4, "frequency_cm-1": 83, "speed_km_per_s": 7.4, "lifetime_ps": 7.9, "percent_of_heat": 1.4}, {"branch": 1, "at": "q = (1/9, 0, −1/9)", "equivalent_wavevectors": 2, "frequency_cm-1": 33, "speed_km_per_s": 4.1, "lifetime_ps": 45, "percent_of_heat": 1.4}, {"branch": 2, "at": "q = (1/9, 1/9, −1/9)", "equivalent_wavevectors": 4, "frequency_cm-1": 46, "speed_km_per_s": 4.0, "lifetime_ps": 26, "percent_of_heat": 1.3}], "heat_capacity_weighted_anharmonic_linewidth_percent_of_frequency": 2.6, "cubic_forces_at_classical_thermal_displacements_percent_of_harmonic": 17, "four_phonon_percent_of_heat_carrying_phonons_scattering": 9, "tunnelling_percent_of_conductivity": 7}, "ground_state": {"method": "r²SCAN", "program": "dft", "energy_above_hull_meV_per_atom": 0, "magnetic_order": "none"}, "notes_on_the_results": {"notes": ["The direction of the lowest principal value lies along b.", "The conductivity would be 9% higher without four-phonon scattering, and 2% higher in the relaxation-time approximation.", "Our own correction for the longest sound waves, which phono3py's mesh samples poorly, gives 10% of the conductivity.", "The grains' walls are taken to scatter every phonon. The conductivity in grains includes 0.60 W/(m K) of tunnelling, which was calculated again with the walls' scattering added to the modes' widths. The values by axis within one grain include tunnelling.", "Tunnelling isn't calculated again for the mean values without four-phonon scattering and with one isotope of each element, but is held at 0.60 W/(m K).", "By the fitted force constants, the lowest optical mode at Γ is 131 cm⁻¹, with 100% of its kinetic energy on O (62% on O2 and 38% on O1); and the lowest mode of the waves that double the cell, at q = (1/2, 0, 0), is 97 cm⁻¹, moving the atoms mostly along c, with 82% of its kinetic energy on Sb and 18% on O (14% on O2). A mode can be low because its atoms are heavy, so these shares needn't show which atom is held most loosely.", "A separate calculation of its harmonic spectrum, by frozen waves, found no imaginary mode at its own wavevectors."]}, "run_times": {"this_property": ["Drawing of randomly displaced supercells: 2 s on 4 vCPUs (AMD EPYC).", "r²SCAN single point, 100 runs: from 4 s (60 atoms, 8 k-points) to 35 s (60 atoms, 36 k-points) on 16 vCPUs, summing to 19 min.", "r²SCAN single point, 22 runs (36 atoms): from 20 s to 49 s (both of those: 18 k-points) on 4 vCPUs (Intel Xeon), summing to 11 min.", "r²SCAN DFPT permittivity and Born charges with their ground state (12 atoms, 120 k-points, further k-points of its own for the field's response): 26 s on 16 vCPUs (AMD EPYC).", "phono3py and FourPhonon, phonon Boltzmann transport with three-phonon scattering and randomly sampled four-phonon processes, after a fit of force constants to given forces (12 atoms, 729 three-phonon q-points): 6.2 min on 16 vCPUs (AMD EPYC).", "Together these used 7.6 vCPU-hours."]}}